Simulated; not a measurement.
{"formula": "NaNd2IrO6", "space_group": "P2_1/c", "property": "electric field gradients and quadrupole couplings", "method": {"name": "r²SCAN", "program": "our DFT code", "known_error": "These runs use our DFT code's usual PAW data, as the ground state did."}, "notes": ["The gradients are for atoms at rest. Vzz is the tensor's principal value of largest size. A coupling is the size of eQVzz/h, for the isotope's tabulated quadrupole moment Q (Stone, IAEA, INDC(NDS)-0833, 2021). A site's number counts its element's sites in the structure's order.", "Spin–orbit coupling is left out, which can move the gradients at and beside Ir. In our tests it moved some heavy elements' by next to nothing, and Bi's in Bi₂Se₃ by over half.", "The gradients are those of the magnetic state, whose order, uneven filling of the orbitals or slight distortion can give a site a gradient or an asymmetry that the structure's symmetry forbids. Where it makes a site's atoms differ, the largest is given. An NQR line leaves out the hyperfine field of that order, which would split it.", "The gradient at Ir depends on how its open d shell is filled, which spin–orbit coupling, left out here, can change. In our tests on four salts of Fe with nearly degenerate d orbitals, the splittings were mostly 1.6 to 3 times too large.", "Any hyperfine field from the 4f moments of Nd is left out.", "The remaining notes are on the crystal's structure and ground state.", "Nd is calculated as trivalent, with its 4f electrons held in the core, so their moment and levels are left out. Its PAW file is pslibrary's, regenerated with an added f projector that was set by agreement with VASP.", "r²SCAN can choose the wrong magnetic order, or give one to a crystal that really has none."], "caution": "The crystal's structure or ground state is in some doubt; see the notes after the results.", "structure": {"cell": {"a": 5.498, "b": 5.908, "c": 9.518, "beta": 123.13}, "sites": [["Na", "2a", 0, 0, 0], ["Nd", "4e", 0.2245, 0.0736, 0.7441], ["Ir", "2d", 0.5, 0, 0.5], ["O", "4e", 0.1493, 0.1753, 0.4468], ["O", "4e", 0.279, 0.722, 0.438], ["O", "4e", 0.3776, 0.0452, 0.2629]], "relaxed_in": "r²SCAN", "starting_structure": "a measured one from the Crystallography Open Database"}, "values": {"sites": {"Na": {"Vzz_1e21_V_per_m2": 1.05, "asymmetry": 0.48, "isotope": "23Na", "quadrupole_coupling_size_MHz": 2.64, "highest_NQR_line_MHz": 1.37}, "Nd": {"Vzz_1e21_V_per_m2": null}, "Ir": {"Vzz_1e21_V_per_m2": 28.0, "asymmetry": 0.14, "Vzz_axis": "towards a neighbouring O", "isotope": "191Ir", "quadrupole_coupling_size_MHz": 552, "highest_NQR_line_MHz": 277}, "O1": {"Vzz_1e21_V_per_m2": 7.79, "asymmetry": 0.27, "isotope": "17O", "quadrupole_coupling_size_MHz": 4.82, "highest_NQR_line_MHz": 1.43}, "O2": {"Vzz_1e21_V_per_m2": 6.08, "asymmetry": 0.44, "isotope": "17O", "quadrupole_coupling_size_MHz": 3.76, "highest_NQR_line_MHz": 1.09}, "O3": {"Vzz_1e21_V_per_m2": 8.14, "asymmetry": 0.26, "isotope": "17O", "quadrupole_coupling_size_MHz": 5.04, "highest_NQR_line_MHz": 1.49}}}, "ground_state": {"method": "r²SCAN", "program": "our DFT code", "energy_above_hull_meV_per_atom": 0, "magnetic_order_without_4f_moments": "antiferromagnetic"}, "notes_on_the_results": {"notes": ["In 10²¹ V/m², Vzz comes out as −13.8 (asymmetry 0.56) at Nd. That isn't given as a value, since the 4f electrons are frozen as a round shell, which leaves out their own gradient.", "Among the atoms of Ir, Vzz lies along 2 different directions.", "By Löwdin's projections in our DFT code, Ir's d orbitals hold 6.77 electrons, and dxy + dx²−y² − (dxz + dyz)/2 − dz² is +0.50, with z along the axis of Vzz. These counts move charge from anions to cations, so they compare only between sites with like neighbours, and to about 0.03 electron. A positive imbalance makes Vzz more positive, but uneven p orbitals, which aren't counted, often outweigh it.", "The gradient at Ir is less sure than the known error says.", "The remaining notes are on the crystal's structure and ground state.", "Without a U, the gap in r²SCAN of a compound with moments on an open d shell can be several times too narrow.", "The ground state leaves out spin–orbit coupling, which is strong on Ir, and can change or remove the moments, and with them the order and any gap.", "By the formula's charges, its Ir has four 5d electrons, and in an octahedron spin–orbit coupling usually leaves such an ion with no moment (J = 0). So the real crystal may well have no moments on Ir, and no order of them. In our tests K₂OsBr₆ and Ba₂YIrO₆ kept their moments even with the coupling, though both are really non-magnetic (Warzanowski et al., doi:10.1103/PhysRevB.108.125120, 2023; and Hammerath et al., arXiv:1707.06027, 2017)."]}, "run_times": {"this_property": ["Our DFT code, r²SCAN single point with electric field gradients (40 atoms, 96 k-points, spin-polarised): 2.9 min on 16 vCPUs (Intel Xeon).", "Our DFT code, r²SCAN single point (40 atoms, 96 k-points, spin-polarised): 2.2 min on 16 vCPUs (AMD EPYC).", "Together these used 81 vCPU-minutes."]}}